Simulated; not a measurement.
{"formula": "EuNi2Sb2", "space_group": "I4/mmm", "property": "electric field gradients and quadrupole couplings", "method": {"name": "r²SCAN", "program": "our DFT code", "known_error": "In our tests on 74 crystals, none a known magnet or with a U, 83 quadrupole couplings lay typically 10% from the measured ones, but small ones can be far off, and in four salts with nearly degenerate d orbitals Fe's Mössbauer splittings were mostly 1.6 to 3 times too large."}, "notes": ["The gradients are for atoms at rest. Vzz is the tensor's principal value of largest size. A coupling is the size of eQVzz/h, for the isotope's tabulated quadrupole moment Q (Stone, IAEA, INDC(NDS)-0833, 2021).", "Spin–orbit coupling is left out, which can move the gradients at and beside Eu and Sb. In our tests it moved some heavy elements' by next to nothing, and Bi's in Bi₂Se₃ by over half.", "The gradient at Ni is less sure than the known error says. In our repeats of gradients over 0.3 × 10²¹ V/m² that passed our other checks, our DFT code's and VASP's sizes differed by over a quarter at 17 of 48 sites of Ni and 12 of 44 of Ir, against 4% of all others.", "We haven't compared a gradient at Eu with measurement, so the known error doesn't cover it.", "The gradients are those of the magnetic state, whose order, uneven filling of the orbitals or slight distortion can give a site a gradient or an asymmetry that the structure's symmetry forbids. Where it makes a site's atoms differ, the largest is given. An NQR line leaves out the hyperfine field of that order, which would split it.", "The remaining notes are on the crystal's structure and ground state.", "A real form can lie above another if it is made at high pressure or temperature. DFT can also misrank two forms, as r²SCAN puts rutile above anatase, and hcp Co above bcc.", "r²SCAN puts Eu's filled 4f levels too high, which narrows the gap of a compound of divalent Eu or closes it, and its volume can be 5% too small.", "r²SCAN can choose the wrong magnetic order in a metal."], "caution": "Some of these results are doubtful; see the notes after them.", "values": {"sites": {"Eu": {"Vzz_1e21_V_per_m2": -2.44, "asymmetry": 0.0, "isotope": "151Eu", "quadrupole_coupling_size_MHz": 53.2, "highest_NQR_line_MHz": 16.0}, "Ni": {"Vzz_1e21_V_per_m2": 0.6, "asymmetry": 0.0, "isotope": "61Ni", "quadrupole_coupling_size_MHz": 2.36, "highest_NQR_line_MHz": 1.18}, "Sb": {"Vzz_1e21_V_per_m2": 21.6, "asymmetry": 0.0, "Vzz_axis": "along c", "isotope": "121Sb", "quadrupole_coupling_size_MHz": 283, "highest_NQR_line_MHz": 84.9}}}, "structure": {"cell": {"a": 4.378, "c": 10.713}, "sites": [["Eu", "2a", 0, 0, 0], ["Ni", "4d", 0, 0.5, 0.25], ["Sb", "4e", 0, 0, 0.3621]], "relaxed_in": "r²SCAN", "starting_structure": "a calculated one from the Materials Project"}, "ground_state": {"method": "r²SCAN", "program": "our DFT code", "energy_above_hull_meV_per_atom": 24, "magnetic_order": "antiferromagnetic"}, "notes_on_the_results": {"notes": ["By Löwdin's projections, Sb's p orbital along the axis of Vzz holds 1.07 electrons, and the two across it 1.29 each on average. These counts move charge from anions to cations, so they compare only between sites with like neighbours, and to about 0.03 electron. In our tests such counts followed large changes of a gradient, but not always those of about 10%.", "At Eu and Ni, a coarser mesh of k-points may change the gradient by up to a quarter, or by 0.04 × 10²¹ V/m² where it is small.", "The remaining notes are on the crystal's structure and ground state.", "The crystal lies 24 meV per atom above another structure of this formula, one built by analogy with a form of PrNi₂Sb₂, in space group P4/nmm.", "Spin–orbit coupling takes the ground state's density of states at the Fermi level from 0.56 to 0.68 per eV per atom."]}, "run_times": {"this_property": ["Our DFT code, r²SCAN single point with electric field gradients, 2 runs (10 atoms, spin-polarised): 35 s (968 k-points) and 52 s (1,960 k-points) on 16 vCPUs (AMD EPYC).", "Our DFT code, r²SCAN single point (10 atoms, 432 k-points, spin-polarised): 21 s on 16 vCPUs (AMD EPYC).", "Together these used 29 vCPU-minutes."]}}